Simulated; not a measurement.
{"formula": "TiSnO3", "space_group": "R-3", "property": "point defect", "of": {"defect": "F on O's site"}, "method": {"name": "r²SCAN+rVV10 supercell at one k-point, searched from several starting structures in PBEsol, corrected for its size, and set against HSE06's band edges", "program": "VASP 6.6.1, with our DFT code for the band edges and the permittivity, our DFT code for the search for higher spins, and pydefect 0.10.1 for the correction"}, "notes": ["Charges from +1 to −1 were calculated, in a supercell of 60 atoms whose images lie 10.1 Å apart. There, at one mean-value k-point, away from Γ, VASP relaxed ten defect structures with PBEsol, and then, with r²SCAN+rVV10, the best at each charge that the defect held. A relaxation stops, often at its first step in the second functional, once it is predicted to gain under 4 meV more in the first or 8 meV in the second, and that gain is counted. One that runs out of steps may have up to 50 meV left. The size correction (after Kumagai and Oba) uses a static permittivity of 10 to 30 by axis.", "Only the nearest neighbours are listed, so longer bonds may be left out.", "The remaining notes are on the crystal's structure and ground state.", "The gap in r²SCAN+rVV10 is typically 20 to 30% too narrow, by our tests."], "caution": "Some of these results are doubtful; see the notes after them.", "structure": {"cell": {"a": 5.061, "c": 20.541}, "sites": [["Ti", "6c", 0, 0, 0.1701], ["Sn", "6c", 0, 0, 0.393], ["O", "18f", 0.0012, 0.3554, 0.5519]], "relaxed_in": "r²SCAN+rVV10", "starting_structure": "a calculated one from the Materials Project"}, "values": {"host_band_gap_eV": 1.89, "stable_charges": [1, 0], "further_charges_may_be_stable": true, "transition_levels": [{"charges": "+1/0", "above_valence_band_eV": 1.24, "below_conduction_band_eV": 0.65}], "formation_energy_with_fermi_level_at_valence_band_top_eV": {"+1": -0.48, "0": 0.76}, "formation_energy_with_fermi_level_in_mid_gap_eV": 0.47, "growth_for_these_energies": {"favours_the_defect": "most", "chemical_potentials_from_elements_at_0_K_eV": {"F": -3.66, "O": -2.93}, "in_equilibrium_with": ["the phases into which the crystal would decompose, in its place", "solid SnO₂ from the Materials Project", "solid SnF₂ from the Materials Project"]}, "unpaired_electrons": {"+1": 0, "0": 1}, "capture_of_a_carrier": {"charge_before": 0, "captures": "hole", "zero_phonon_line_eV": 1.24, "relaxation_energy_eV": 0.7, "mean_phonon_energy_meV": 68, "huang_rhys_factor": 10.3, "classical_barrier_to_nonradiative_capture_eV": 0.1, "emission_peak_if_radiative_eV": null, "emission_width_at_300_K_eV": null}}, "ground_state": {"method": "r²SCAN+rVV10", "program": "our DFT code", "energy_above_hull_meV_per_atom": 27, "magnetic_order": "none"}, "notes_on_the_results": {"notes": ["Aligned by the mean electrostatic potential, HSE06's valence-band top lies 0.17 eV below r²SCAN+rVV10's, and its conduction-band bottom 0.53 eV above r²SCAN+rVV10's, whose gap is 1.19 eV with the supercell's settings. These values leave out spin–orbit coupling, which hardly changes the ground state's gap. Unless it is said below, a deep level stays put while those edges move, so its depth changes by that edge's shift.", "At a charge of +1, it has 2 Ti at 2.16 Å and 1 Sn at 2.25 Å, where O had 2 Ti at 1.92 to 1.99 Å and 1 Sn at 2.12 Å. At a charge of 0, with one unpaired electron and 79% of the atoms' spin on two Ti, it has 2 Ti at 2.13 to 2.16 Å and 1 Sn at 2.25 Å, where O had 2 Ti at 1.92 to 1.99 Å and 1 Sn at 2.12 Å.", "These energies put the crystal 27 meV per atom above its competing phases of other formulas, which is within the functional's error, so it is taken as level with them, which narrows the chemical potentials' range or fixes them.", "Where a closed shell's last filled and first empty orbitals lay close in energy and were at least partly localised, our DFT code relaxed it in r²SCAN+rVV10 both without spin and as a triplet. For the charge of −1, where they lay 0.10 eV apart, the triplet was then relaxed in VASP too, and there it lies 0.74 eV lower than the closed shell once the spread carriers have moved with the band edges (0.21 eV lower before), and so takes its place. No state with opposed spins and no net moment was sought.", "At a charge of 0 the defect can capture a hole from the valence-band top, which frees 1.24 eV. The atoms then move, by 1.8 amu^½ Å in mass-weighted distance, and give 0.70 eV to phonons, so the emission peaks at 0.53 eV. Of that relaxation, 0.22 eV is the correction for the cell's size, mostly for the ions' polarisation beyond it. The motion and its forces are only those within the cell. By the forces that set off that motion, the phonons' mean energy is 68 meV, and so the Huang–Rhys factor is 10. That makes the band 0.52 eV wide at half its height in the cold, and 0.56 eV at 300 K. The two states' parabolas cross 0.10 eV up, which is the classical barrier to capture without light. Any error in HSE06's gap passes into these energies. Stiff modes rule the phonons' mean energy, so the Huang–Rhys factor is a lower bound. By these energies so much of what the capture frees goes to phonons that it would hardly give light, so its peak and width are only for information. In our tests in GaN, this method's emission peaks were 0.15 to 0.9 eV too low.", "At a charge of −1 the extra electrons spread widely from each of the search's usual starting structures that settled in PBEsol, whose conduction band lies too low. So four distorted starting structures were relaxed again at a k-point where that band lies 0.16 eV higher. None gave a settled structure with those electrons localised in the gap. The triplet at that charge comes from a separate test. A DX centre isn't ruled out.", "These further numbers aren't settled. A state at a charge of −1 isn't counted, since a carrier is too loosely held for this method to be trusted on its energy. If it is counted, then by r²SCAN+rVV10's own states, at +1, 0 and −1, (0/−1) lies 0.03 eV below the conduction-band bottom. A carrier in a wide orbital is counted from its band edge there, and moves with it from r²SCAN to HSE06. The energy of so spread an electron depends on the cell. At its one k-point, the perfect crystal's lowest empty level lies 0.08 eV above the conduction-band bottom.", "F₂ and O₂ are taken as no richer than at 1000 K and 1 bar, and all else is at 0 K. With the Fermi level less than 0.48 eV above the valence-band top its energy is below zero, so it would form until it had pushed the Fermi level back."], "on_the_method": {"known_error": "Twenty donors' levels were 0.15 eV from measured ones on average, but the seven deeper than 0.1 eV were 0.4 off and the worst 1.4; formation energies were 0.5 eV off for Schottky and Frenkel pairs, nearly all in halides, and a like calculation of neutral oxygen vacancies was 0.8 eV off."}}, "run_times": {"this_property": ["Our DFT code, r²SCAN single point, 2 runs (10 atoms): 6 s (81 k-points) and 10 s (256 k-points) on 4 vCPUs (AMD EPYC).", "Our DFT code, r²SCAN single point with band energies, 3 runs (10 atoms, 81 k-points): from 8 s (bands at 33 k-points) to 10 s (bands at 69 k-points) on 4 vCPUs (AMD EPYC), summing to 26 s.", "Our DFT code, HSE06 single point with band energies (10 atoms, 108 k-points, bands at 2 k-points): 52 s on 16 vCPUs (Intel Xeon).", "Our DFT code, r²SCAN single point with band energies (10 atoms, 196 k-points, bands at 4 k-points): 5 s on 4 vCPUs (AMD EPYC 9R45).", "Our DFT code, r²SCAN DFPT Γ-point phonons, permittivity and Born charges with their ground state (10 atoms, 108 k-points, further k-points of its own for the field's response): 67 s on 4 vCPUs (Intel Xeon 6975P-C).", "pydefect, finite-size charge corrections, 18 runs: 2 to 3 s each on 4 vCPUs, summing to 39 s.", "Our DFT code, r²SCAN+rVV10 relaxation of a supercell's atoms, to compare its spins, 2 runs (60 atoms, 1 k-point): 59 s (3 steps) and 4.0 min (spin-polarised, 6 steps) on 4 vCPUs (Intel Xeon).", "Its runs, timed or not, include those on the perfect crystal, and any on an element, but not those behind its hull of competing phases."]}}